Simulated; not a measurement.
{"formula": "CdP2", "space_group": "P4_32_12", "property": "a calculation that gave no result", "of": "the electronic and static permittivities, Born charges and optical vibrations at Γ", "method": {"name": "the dielectric response, starting from the crystal as relaxed in r²SCAN0", "program": "our DFT code", "in_general": "Perturbation theory gives the electronic permittivity and Born charges, without dispersion corrections. Where it can't take the ground state's functional, the crystal is relaxed in another. Harmonic vibrations give the ions' part. Against measurements, r²SCAN's electronic permittivity was typically 5% off (HSE06's 2%), at worst 31% high or 66% low, and the top frequency 3%. Across 120 crystals, r²SCAN's static permittivity was typically 4% off below 20, and 21% above. Our DFT code gives the electrons' response and force constants. A repeat uses VASP. Our own scripts take slopes where VASP gives only forces or Berry phases, impose symmetry and sum rules, find the modes, and apply Gonze and Lee's formulas."}, "notes": ["Its times may leave out other runs that it had begun."], "structure": {"cell": {"a": 5.3, "c": 19.778}, "sites": [["Cd", "8b", 0.1289, 0.3471, 0.2014], ["P", "8b", 0.018, 0.0239, 0.6259], ["P", "8b", 0.1924, 0.7127, 0.4346]], "relaxed_in": "r²SCAN0", "starting_structure": "a calculated one from the Materials Project"}, "notes_on_the_results": {"notes": ["It was stopped before it finished."]}, "run_times": {"this_calculation": ["Our DFT code, r²SCAN0 DFPT Γ-point phonons with their ground state, unfinished (24 atoms, 16 k-points): 5.0 h on 16 vCPUs (Intel Xeon)."]}}